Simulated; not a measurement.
{"series": "Dopants on 3.7% of the In sites of InAs (6.6×10²⁰ cm⁻³)", "what_changes": "the dopant", "about": "These values are gathered from the members' own records, and the series may have further members that aren't given here. A pair of members is compared in the methods that have both. The methods disagree on it if two put it in opposite orders, each by more than any stated margin, and it's otherwise too close to tell if one is within that margin. Signs are counted likewise. A percentage is null where the mean size is within the margin. Agreement between methods doesn't show that they're right.", "quantities": [{"quantity": "free electrons for each dopant, with holes negative", "methods_and_checks": ["Plane-wave PAW calculations in VASP 6.6.1 (our patched build) of ordered supercells with the undoped lattice, on r²SCAN's structures (with rVV10 in a layered host), with no spin–orbit coupling. Our own script unfolds their bands onto the host's."], "members": [{"member": "Be", "HSE06": -1.0, "r²SCAN": -1.0, "TASK": -1.0, "LAK": -1.0}, {"member": "C", "note": "In HSE06, r²SCAN, TASK and LAK its carriers are neither clearly free nor clearly bound. In HSE06, r²SCAN, TASK and LAK a band edge isn't well defined."}, {"member": "Mg", "HSE06": -1.0, "r²SCAN": -1.0, "TASK": -1.0, "LAK": -1.0}, {"member": "Si", "note": "In HSE06, r²SCAN, TASK and LAK its effect on the Fermi level is uncertain.", "HSE06": 1.0, "r²SCAN": 1.0, "TASK": 1.0, "LAK": 1.0}, {"member": "Zn", "HSE06": -1.0, "r²SCAN": -1.0, "TASK": -1.0, "LAK": -1.0}, {"member": "Ge", "note": "In TASK and LAK its carriers are neither clearly free nor clearly bound. In TASK and LAK a band edge isn't well defined. In r²SCAN the gap is inverted.", "HSE06": 1.0, "r²SCAN": 1.0}, {"member": "Cd", "HSE06": -1.0, "r²SCAN": -1.0, "TASK": -1.0, "LAK": -1.0}, {"member": "Sn", "note": "In HSE06, r²SCAN, TASK and LAK its effect on the Fermi level is uncertain.", "HSE06": 1.0, "r²SCAN": 1.0, "TASK": 1.0, "LAK": 1.0}], "agreement": {"margin": 0.15, "all methods": {"on_each_member's_sign": {"agree": 7, "disagree": 0}, "on_each_pair's_order": {"agree": 12, "disagree": 0, "too_close_to_tell": 9}}, "r²SCAN against HSE06": {"on_each_member's_sign": {"agree": 7, "disagree": 0}, "on_each_pair's_order": {"agree": 12, "disagree": 0, "too_close_to_tell": 9}, "mean_difference": 0.0, "mean_absolute_difference_as_percent_of_the_mean_size": 0.0, "mean_absolute_difference_in_changes_between_members_as_percent_of_their_mean_size": 0.0}, "TASK against HSE06": {"on_each_member's_sign": {"agree": 6, "disagree": 0}, "on_each_pair's_order": {"agree": 8, "disagree": 0, "too_close_to_tell": 7}, "mean_difference": 0.0, "mean_absolute_difference_as_percent_of_the_mean_size": 0.0, "mean_absolute_difference_in_changes_between_members_as_percent_of_their_mean_size": 0.0}, "LAK against HSE06": {"on_each_member's_sign": {"agree": 6, "disagree": 0}, "on_each_pair's_order": {"agree": 8, "disagree": 0, "too_close_to_tell": 7}, "mean_difference": 0.0, "mean_absolute_difference_as_percent_of_the_mean_size": 0.0, "mean_absolute_difference_in_changes_between_members_as_percent_of_their_mean_size": 0.0}}}, {"quantity": "the change in the gap between the host's band edges, at the undoped lattice, in eV", "methods_and_checks": ["Plane-wave PAW calculations in VASP 6.6.1 (our patched build) of ordered supercells with the undoped lattice, on r²SCAN's structures (with rVV10 in a layered host), with no spin–orbit coupling. Our own script unfolds their bands onto the host's. None of these functionals has the carriers' dynamical screening, which narrows a real doped crystal's gap, and only the hybrid has part of their exchange. The gap's narrowing by carriers missed our check: for Si in β-Ga₂O₃ and Zn in GaAs, HSE06 gave only about 12% of that inferred from measurements, and the meta-GGAs about 5%. For 11 isovalent dopants in tetrahedral hosts and In₂O₃, HSE06's change of gap, with the lattice free, always had the measured sign, and a median error of 0.02 eV, or 18% (15 to 34% in the meta-GGAs). It missed our check on the differences between one host's dopants. The array's shape matters. For 147 dopants in two shapes of cell, scaled to one concentration, r²SCAN's change of gap differed by a median of 0.012 eV (28% of it), and for one in ten by over 0.04 eV, or more than its own size. The edges are the host's own, at Γ and at Γ, and each is the mean of any states that the dopant splits, at one k-point of the cell. Its own states, a split-off one or another valley may lie further into the gap."], "members": [{"member": "Be", "HSE06": 0.018, "r²SCAN": 0.048, "TASK": 0.044, "LAK": 0.023}, {"member": "C", "note": "In HSE06, r²SCAN, TASK and LAK its carriers are neither clearly free nor clearly bound. In HSE06, r²SCAN, TASK and LAK a band edge isn't well defined."}, {"member": "Mg", "HSE06": 0.049, "r²SCAN": 0.076, "TASK": 0.087, "LAK": 0.063}, {"member": "Si", "note": "In HSE06, r²SCAN, TASK and LAK its effect on the Fermi level is uncertain.", "HSE06": -0.159, "r²SCAN": -0.109, "TASK": -0.13, "LAK": -0.136}, {"member": "Zn", "HSE06": -0.016, "r²SCAN": 0.005, "TASK": 0.002, "LAK": -0.008}, {"member": "Ge", "note": "In TASK and LAK its carriers are neither clearly free nor clearly bound. In TASK and LAK a band edge isn't well defined. In r²SCAN the gap is inverted.", "HSE06": -0.269, "r²SCAN": -0.206}, {"member": "Cd", "HSE06": -0.034, "r²SCAN": -0.012, "TASK": -0.014, "LAK": -0.024}, {"member": "Sn", "note": "In HSE06, r²SCAN, TASK and LAK its effect on the Fermi level is uncertain.", "HSE06": -0.114, "r²SCAN": -0.073, "TASK": -0.111, "LAK": -0.086}], "agreement": {"margin": 0.01, "all methods": {"on_each_member's_sign": {"agree": 6, "disagree": 0, "too_close_to_tell": 1}, "on_each_pair's_order": {"agree": 21, "disagree": 0}}, "r²SCAN against HSE06": {"on_each_member's_sign": {"agree": 6, "disagree": 0, "too_close_to_tell": 1}, "on_each_pair's_order": {"agree": 21, "disagree": 0}, "mean_difference": 0.0363, "mean_absolute_difference_as_percent_of_the_mean_size": 38.5, "mean_absolute_difference_in_changes_between_members_as_percent_of_their_mean_size": 13.9}, "TASK against HSE06": {"on_each_member's_sign": {"agree": 5, "disagree": 0, "too_close_to_tell": 1}, "on_each_pair's_order": {"agree": 15, "disagree": 0}, "mean_difference": 0.0223, "mean_absolute_difference_as_percent_of_the_mean_size": 34.4, "mean_absolute_difference_in_changes_between_members_as_percent_of_their_mean_size": 14.7}, "LAK against HSE06": {"on_each_member's_sign": {"agree": 5, "disagree": 0, "too_close_to_tell": 1}, "on_each_pair's_order": {"agree": 15, "disagree": 0}, "mean_difference": 0.0147, "mean_absolute_difference_as_percent_of_the_mean_size": 22.6, "mean_absolute_difference_in_changes_between_members_as_percent_of_their_mean_size": 11.3}}}, {"quantity": "the change in the gap once the lattice is free, in eV", "methods_and_checks": ["Plane-wave PAW calculations in VASP 6.6.1 (our patched build) of ordered supercells with the undoped lattice, on r²SCAN's structures (with rVV10 in a layered host), with no spin–orbit coupling. Our own script unfolds their bands onto the host's. None of these functionals has the carriers' dynamical screening, which narrows a real doped crystal's gap, and only the hybrid has part of their exchange. The gap's narrowing by carriers missed our check: for Si in β-Ga₂O₃ and Zn in GaAs, HSE06 gave only about 12% of that inferred from measurements, and the meta-GGAs about 5%. For 11 isovalent dopants in tetrahedral hosts and In₂O₃, HSE06's change of gap, with the lattice free, always had the measured sign, and a median error of 0.02 eV, or 18% (15 to 34% in the meta-GGAs). It missed our check on the differences between one host's dopants. The array's shape matters. For 147 dopants in two shapes of cell, scaled to one concentration, r²SCAN's change of gap differed by a median of 0.012 eV (28% of it), and for one in ten by over 0.04 eV, or more than its own size. The edges are the host's own, at Γ and at Γ, and each is the mean of any states that the dopant splits, at one k-point of the cell. Its own states, a split-off one or another valley may lie further into the gap. To that is added the undoped host's change of gap, in r²SCAN, under the strain that would free the doped cell."], "members": [{"member": "Be", "HSE06": 0.112, "r²SCAN": 0.143, "TASK": 0.139, "LAK": 0.118}, {"member": "C", "note": "In HSE06, r²SCAN, TASK and LAK its carriers are neither clearly free nor clearly bound. In HSE06, r²SCAN, TASK and LAK a band edge isn't well defined."}, {"member": "Mg", "HSE06": 0.067, "r²SCAN": 0.093, "TASK": 0.104, "LAK": 0.08}, {"member": "Si", "note": "In HSE06, r²SCAN, TASK and LAK its effect on the Fermi level is uncertain.", "HSE06": -0.132, "r²SCAN": -0.082, "TASK": -0.103, "LAK": -0.11}, {"member": "Zn", "HSE06": 0.034, "r²SCAN": 0.055, "TASK": 0.052, "LAK": 0.042}, {"member": "Ge", "note": "In TASK and LAK its carriers are neither clearly free nor clearly bound. In TASK and LAK a band edge isn't well defined. In r²SCAN the gap is inverted.", "HSE06": -0.258, "r²SCAN": -0.195}, {"member": "Cd", "HSE06": -0.027, "r²SCAN": -0.005, "TASK": -0.008, "LAK": -0.018}, {"member": "Sn", "note": "In HSE06, r²SCAN, TASK and LAK its effect on the Fermi level is uncertain.", "HSE06": -0.148, "r²SCAN": -0.108, "TASK": -0.145, "LAK": -0.121}], "agreement": {"margin": 0.01, "all methods": {"on_each_member's_sign": {"agree": 6, "disagree": 0, "too_close_to_tell": 1}, "on_each_pair's_order": {"agree": 21, "disagree": 0}}, "r²SCAN against HSE06": {"on_each_member's_sign": {"agree": 6, "disagree": 0, "too_close_to_tell": 1}, "on_each_pair's_order": {"agree": 21, "disagree": 0}, "mean_difference": 0.0361, "mean_absolute_difference_as_percent_of_the_mean_size": 32.5, "mean_absolute_difference_in_changes_between_members_as_percent_of_their_mean_size": 11.5}, "TASK against HSE06": {"on_each_member's_sign": {"agree": 5, "disagree": 0, "too_close_to_tell": 1}, "on_each_pair's_order": {"agree": 15, "disagree": 0}, "mean_difference": 0.0222, "mean_absolute_difference_as_percent_of_the_mean_size": 25.6, "mean_absolute_difference_in_changes_between_members_as_percent_of_their_mean_size": 10.8}, "LAK against HSE06": {"on_each_member's_sign": {"agree": 6, "disagree": 0}, "on_each_pair's_order": {"agree": 15, "disagree": 0}, "mean_difference": 0.0142, "mean_absolute_difference_as_percent_of_the_mean_size": 16.3, "mean_absolute_difference_in_changes_between_members_as_percent_of_their_mean_size": 7.7}}}, {"quantity": "the Fermi level's depth into the valence band, in eV", "methods_and_checks": ["Plane-wave PAW calculations in VASP 6.6.1 (our patched build) of ordered supercells with the undoped lattice, on r²SCAN's structures (with rVV10 in a layered host), with no spin–orbit coupling. Our own script unfolds their bands onto the host's. The rise of the absorption edge, or of the Fermi level over the valence edge, missed our check: for 10 donors in oxides and GaN, HSE06's was always above the measured one, by a median of 0.24 eV, or 82%, and the meta-GGAs' by 0.23 to 0.29 eV. It had the right order in 39 of the 41 pairs of one lab's samples that differ by over 0.05 eV. Between two shapes of cell, for 120 donors and acceptors in r²SCAN, the dopant's effect on the Fermi level differed by a median of 0.006 eV (2% of its depth), and for one in ten by over 0.04 eV (9%). Its effect on the mass differed by under 4% of the mass for nine in ten."], "members": [{"member": "Be", "HSE06": 0.207, "r²SCAN": 0.191, "TASK": 0.198, "LAK": 0.186}, {"member": "Mg", "HSE06": 0.208, "r²SCAN": 0.193, "TASK": 0.199, "LAK": 0.187}, {"member": "Zn", "HSE06": 0.213, "r²SCAN": 0.198, "TASK": 0.205, "LAK": 0.192}, {"member": "Cd", "HSE06": 0.215, "r²SCAN": 0.2, "TASK": 0.205, "LAK": 0.192}], "agreement": {"margin": 0.03, "all methods": {"on_each_member's_sign": {"agree": 4, "disagree": 0}, "on_each_pair's_order": {"agree": 0, "disagree": 0, "too_close_to_tell": 6}}, "r²SCAN against HSE06": {"on_each_member's_sign": {"agree": 4, "disagree": 0}, "on_each_pair's_order": {"agree": 0, "disagree": 0, "too_close_to_tell": 6}, "mean_difference": -0.0152, "mean_absolute_difference_as_percent_of_the_mean_size": 7.2, "mean_absolute_difference_in_changes_between_members_as_percent_of_their_mean_size": null}, "TASK against HSE06": {"on_each_member's_sign": {"agree": 4, "disagree": 0}, "on_each_pair's_order": {"agree": 0, "disagree": 0, "too_close_to_tell": 6}, "mean_difference": -0.009, "mean_absolute_difference_as_percent_of_the_mean_size": 4.3, "mean_absolute_difference_in_changes_between_members_as_percent_of_their_mean_size": null}, "LAK against HSE06": {"on_each_member's_sign": {"agree": 4, "disagree": 0}, "on_each_pair's_order": {"agree": 0, "disagree": 0, "too_close_to_tell": 6}, "mean_difference": -0.0215, "mean_absolute_difference_as_percent_of_the_mean_size": 10.2, "mean_absolute_difference_in_changes_between_members_as_percent_of_their_mean_size": null}}}, {"quantity": "the holes' optical mass, in free electron masses", "methods_and_checks": ["Plane-wave PAW calculations in VASP 6.6.1 (our patched build) of ordered supercells with the undoped lattice, on r²SCAN's structures (with rVV10 in a layered host), with no spin–orbit coupling. Our own script unfolds their bands onto the host's. The masses missed our check against measured plasma energies: for 10 pairs of host and dopant, HSE06's median error was 32%, and the meta-GGAs' 19 to 34%. In HSE06, Mo in In₂O₃ got no mass, and counts as a miss. P in Ge was within 1%, Sn in In₂O₃ about 10% too light, C in GaAs 45% too heavy, and Nb in SrTiO₃ 65% too light. Two labs' masses for Al in ZnO themselves differ by a factor of 1.8. Between two shapes of cell, for 120 donors and acceptors in r²SCAN, the dopant's effect on the Fermi level differed by a median of 0.006 eV (2% of its depth), and for one in ten by over 0.04 eV (9%). Its effect on the mass differed by under 4% of the mass for nine in ten."], "members": [{"member": "Be", "HSE06": 0.456, "r²SCAN": 0.483, "TASK": 0.469, "LAK": 0.498}, {"member": "Mg", "HSE06": 0.46, "r²SCAN": 0.489, "TASK": 0.477, "LAK": 0.505}, {"member": "Zn", "HSE06": 0.449, "r²SCAN": 0.476, "TASK": 0.462, "LAK": 0.492}, {"member": "Cd", "HSE06": 0.449, "r²SCAN": 0.476, "TASK": 0.464, "LAK": 0.494}], "agreement": {"margin": 0.04, "all methods": {"on_each_member's_sign": {"agree": 4, "disagree": 0}, "on_each_pair's_order": {"agree": 0, "disagree": 0, "too_close_to_tell": 6}}, "r²SCAN against HSE06": {"on_each_member's_sign": {"agree": 4, "disagree": 0}, "on_each_pair's_order": {"agree": 0, "disagree": 0, "too_close_to_tell": 6}, "mean_difference": 0.0275, "mean_absolute_difference_as_percent_of_the_mean_size": 6.1, "mean_absolute_difference_in_changes_between_members_as_percent_of_their_mean_size": null}, "TASK against HSE06": {"on_each_member's_sign": {"agree": 4, "disagree": 0}, "on_each_pair's_order": {"agree": 0, "disagree": 0, "too_close_to_tell": 6}, "mean_difference": 0.0145, "mean_absolute_difference_as_percent_of_the_mean_size": 3.2, "mean_absolute_difference_in_changes_between_members_as_percent_of_their_mean_size": null}, "LAK against HSE06": {"on_each_member's_sign": {"agree": 4, "disagree": 0}, "on_each_pair's_order": {"agree": 0, "disagree": 0, "too_close_to_tell": 6}, "mean_difference": 0.0437, "mean_absolute_difference_as_percent_of_the_mean_size": 9.6, "mean_absolute_difference_in_changes_between_members_as_percent_of_their_mean_size": null}}}, {"quantity": "the holes' optical mass over that of the undoped host's rigid bands with as many, less one, in %", "methods_and_checks": ["Plane-wave PAW calculations in VASP 6.6.1 (our patched build) of ordered supercells with the undoped lattice, on r²SCAN's structures (with rVV10 in a layered host), with no spin–orbit coupling. Our own script unfolds their bands onto the host's. Between two shapes of cell, for 120 donors and acceptors in r²SCAN, the dopant's effect on the Fermi level differed by a median of 0.006 eV (2% of its depth), and for one in ten by over 0.04 eV (9%). Its effect on the mass differed by under 4% of the mass for nine in ten."], "members": [{"member": "Be", "HSE06": 2.0, "r²SCAN": 3.0, "TASK": 3.0, "LAK": 3.0}, {"member": "Mg", "HSE06": 2.0, "r²SCAN": 4.0, "TASK": 4.0, "LAK": 4.0}, {"member": "Zn", "HSE06": 0.0, "r²SCAN": 1.0, "TASK": 1.0, "LAK": 1.0}, {"member": "Cd", "HSE06": 0.0, "r²SCAN": 1.0, "TASK": 2.0, "LAK": 2.0}], "agreement": {"margin": 8.0, "all methods": {"on_each_member's_sign": {"agree": 0, "disagree": 0, "too_close_to_tell": 4}, "on_each_pair's_order": {"agree": 0, "disagree": 0, "too_close_to_tell": 6}}, "r²SCAN against HSE06": {"on_each_member's_sign": {"agree": 0, "disagree": 0, "too_close_to_tell": 4}, "on_each_pair's_order": {"agree": 0, "disagree": 0, "too_close_to_tell": 6}, "mean_difference": 1.25, "mean_absolute_difference_as_percent_of_the_mean_size": null, "mean_absolute_difference_in_changes_between_members_as_percent_of_their_mean_size": null}, "TASK against HSE06": {"on_each_member's_sign": {"agree": 0, "disagree": 0, "too_close_to_tell": 4}, "on_each_pair's_order": {"agree": 0, "disagree": 0, "too_close_to_tell": 6}, "mean_difference": 1.5, "mean_absolute_difference_as_percent_of_the_mean_size": null, "mean_absolute_difference_in_changes_between_members_as_percent_of_their_mean_size": null}, "LAK against HSE06": {"on_each_member's_sign": {"agree": 0, "disagree": 0, "too_close_to_tell": 4}, "on_each_pair's_order": {"agree": 0, "disagree": 0, "too_close_to_tell": 6}, "mean_difference": 1.5, "mean_absolute_difference_as_percent_of_the_mean_size": null, "mean_absolute_difference_in_changes_between_members_as_percent_of_their_mean_size": null}}}, {"quantity": "the rise of the vertical absorption edge with holes, at the undoped lattice, in eV", "methods_and_checks": ["Plane-wave PAW calculations in VASP 6.6.1 (our patched build) of ordered supercells with the undoped lattice, on r²SCAN's structures (with rVV10 in a layered host), with no spin–orbit coupling. Our own script unfolds their bands onto the host's. None of these functionals has the carriers' dynamical screening, which narrows a real doped crystal's gap, and only the hybrid has part of their exchange. The rise of the absorption edge, or of the Fermi level over the valence edge, missed our check: for 10 donors in oxides and GaN, HSE06's was always above the measured one, by a median of 0.24 eV, or 82%, and the meta-GGAs' by 0.23 to 0.29 eV. It had the right order in 39 of the 41 pairs of one lab's samples that differ by over 0.05 eV."], "members": [{"member": "Be", "HSE06": 0.417, "r²SCAN": 0.43, "TASK": 0.424, "LAK": 0.383}, {"member": "Mg", "HSE06": 0.451, "r²SCAN": 0.46, "TASK": 0.467, "LAK": 0.423}, {"member": "Zn", "HSE06": 0.39, "r²SCAN": 0.394, "TASK": 0.389, "LAK": 0.357}, {"member": "Cd", "HSE06": 0.375, "r²SCAN": 0.379, "TASK": 0.373, "LAK": 0.341}], "agreement": {"margin": 0.03, "all methods": {"on_each_member's_sign": {"agree": 4, "disagree": 0}, "on_each_pair's_order": {"agree": 3, "disagree": 0, "too_close_to_tell": 3}}, "r²SCAN against HSE06": {"on_each_member's_sign": {"agree": 4, "disagree": 0}, "on_each_pair's_order": {"agree": 3, "disagree": 0, "too_close_to_tell": 3}, "mean_difference": 0.0075, "mean_absolute_difference_as_percent_of_the_mean_size": 1.8, "mean_absolute_difference_in_changes_between_members_as_percent_of_their_mean_size": 12.5}, "TASK against HSE06": {"on_each_member's_sign": {"agree": 4, "disagree": 0}, "on_each_pair's_order": {"agree": 4, "disagree": 0, "too_close_to_tell": 2}, "mean_difference": 0.005, "mean_absolute_difference_as_percent_of_the_mean_size": 1.6, "mean_absolute_difference_in_changes_between_members_as_percent_of_their_mean_size": 24.3}, "LAK against HSE06": {"on_each_member's_sign": {"agree": 4, "disagree": 0}, "on_each_pair's_order": {"agree": 4, "disagree": 0, "too_close_to_tell": 2}, "mean_difference": -0.0323, "mean_absolute_difference_as_percent_of_the_mean_size": 7.9, "mean_absolute_difference_in_changes_between_members_as_percent_of_their_mean_size": 7.5}}}, {"quantity": "the lattice's mean linear strain over the dopants' density, in Å³", "methods_and_checks": [{"for": ["Be", "C", "Mg", "Zn", "Cd"], "about": "r²SCAN in VASP 6.6.1 (our patched build): the stress of an ordered supercell, relaxed at the undoped lattice, over the host's stiffness. Against measured lattices, for 17 dopants in Si, Ge, diamond, GaAs, GaSb and two oxides, the median error in the strain over the dopants' density was 0.25 Å³, or 9%, with every sign right, which passed our check. In those oxides, Nb's in SrTiO₃ was 1% too large, and Sn's in In₂O₃ 37% too small. It has no layered host."}, {"for": ["Si", "Ge", "Sn"], "about": "r²SCAN in VASP 6.6.1 (our patched build): the stress of an ordered supercell, relaxed at the undoped lattice, over the host's stiffness. Against measured lattices, for 17 dopants in Si, Ge, diamond, GaAs, GaSb and two oxides, the median error in the strain over the dopants' density was 0.25 Å³, or 9%, with every sign right, which passed our check. In those oxides, Nb's in SrTiO₃ was 1% too large, and Sn's in In₂O₃ 37% too small. It has no layered host. "}], "members": [{"member": "Be", "r²SCAN": -8.72}, {"member": "C", "note": "In HSE06, r²SCAN, TASK and LAK its carriers are neither clearly free nor clearly bound. In HSE06, r²SCAN, TASK and LAK a band edge isn't well defined.", "r²SCAN": -10.59}, {"member": "Mg", "r²SCAN": -1.6}, {"member": "Si", "note": "In HSE06, r²SCAN, TASK and LAK its effect on the Fermi level is uncertain.", "r²SCAN": -2.47}, {"member": "Zn", "r²SCAN": -4.6}, {"member": "Ge", "note": "In TASK and LAK its carriers are neither clearly free nor clearly bound. In TASK and LAK a band edge isn't well defined. In r²SCAN the gap is inverted.", "r²SCAN": -1.01}, {"member": "Cd", "r²SCAN": -0.56}, {"member": "Sn", "note": "In HSE06, r²SCAN, TASK and LAK its effect on the Fermi level is uncertain.", "r²SCAN": 3.17}]}, {"quantity": "the scattering potential for holes, in eV Å³", "methods_and_checks": ["Plane-wave PAW calculations in VASP 6.6.1 (our patched build) of ordered supercells with the undoped lattice, on r²SCAN's structures (with rVV10 in a layered host), with no spin–orbit coupling. Our own script unfolds their bands onto the host's. The array folds host states near the valence edge onto each other, and the dopant's self-consistent potential mixes them. The scattering potential is the root-mean-square matrix element between those that first become nearly level, about 0.28 eV from the edge and 0.60 Å⁻¹ apart, times the cell's volume. Where a second band is nearly level at the same wavevector, the mean includes the element with it too, which may be zero by symmetry. In the Born approximation the rate of scattering between them goes as its square. It isn't a mobility, and says nothing of scattering between other states. It's left out where the dopant mixes them strongly with further levels. It hasn't been checked against measurements."], "members": [{"member": "Be", "HSE06": 5.0, "r²SCAN": 5.0, "TASK": 5.0, "LAK": 5.0}, {"member": "Mg", "HSE06": 6.0, "r²SCAN": 7.0, "TASK": 6.0, "LAK": 6.0}, {"member": "Zn", "HSE06": 12.0, "r²SCAN": 12.0, "TASK": 12.0, "LAK": 12.0}, {"member": "Cd", "HSE06": 18.0, "r²SCAN": 18.0, "TASK": 17.0}], "agreement": {"margin": 10.0, "all methods": {"on_each_member's_sign": {"agree": 2, "disagree": 0, "too_close_to_tell": 2}, "on_each_pair's_order": {"agree": 2, "disagree": 0, "too_close_to_tell": 4}}, "r²SCAN against HSE06": {"on_each_member's_sign": {"agree": 2, "disagree": 0, "too_close_to_tell": 2}, "on_each_pair's_order": {"agree": 2, "disagree": 0, "too_close_to_tell": 4}, "mean_difference": 0.25, "mean_absolute_difference_as_percent_of_the_mean_size": 2.4, "mean_absolute_difference_in_changes_between_members_as_percent_of_their_mean_size": null}, "TASK against HSE06": {"on_each_member's_sign": {"agree": 2, "disagree": 0, "too_close_to_tell": 2}, "on_each_pair's_order": {"agree": 2, "disagree": 0, "too_close_to_tell": 4}, "mean_difference": -0.25, "mean_absolute_difference_as_percent_of_the_mean_size": 2.4, "mean_absolute_difference_in_changes_between_members_as_percent_of_their_mean_size": null}, "LAK against HSE06": {"on_each_member's_sign": {"agree": 1, "disagree": 0, "too_close_to_tell": 2}, "on_each_pair's_order": {"agree": 0, "disagree": 0, "too_close_to_tell": 3}, "mean_difference": 0.0, "mean_absolute_difference_as_percent_of_the_mean_size": null, "mean_absolute_difference_in_changes_between_members_as_percent_of_their_mean_size": null}}}, {"quantity": "the Fermi level's depth into the conduction band, in eV", "methods_and_checks": ["Plane-wave PAW calculations in VASP 6.6.1 (our patched build) of ordered supercells with the undoped lattice, on r²SCAN's structures (with rVV10 in a layered host), with no spin–orbit coupling. Our own script unfolds their bands onto the host's. The rise of the absorption edge, or of the Fermi level over the valence edge, missed our check: for 10 donors in oxides and GaN, HSE06's was always above the measured one, by a median of 0.24 eV, or 82%, and the meta-GGAs' by 0.23 to 0.29 eV. It had the right order in 39 of the 41 pairs of one lab's samples that differ by over 0.05 eV. Between two shapes of cell, for 120 donors and acceptors in r²SCAN, the dopant's effect on the Fermi level differed by a median of 0.006 eV (2% of its depth), and for one in ten by over 0.04 eV (9%). Its effect on the mass differed by under 4% of the mass for nine in ten."], "members": [{"member": "Si", "note": "In HSE06, r²SCAN, TASK and LAK its effect on the Fermi level is uncertain.", "HSE06": 1.434, "r²SCAN": 1.383, "TASK": 1.308, "LAK": 1.263}, {"member": "Sn", "note": "In HSE06, r²SCAN, TASK and LAK its effect on the Fermi level is uncertain.", "HSE06": 1.427, "r²SCAN": 1.377, "TASK": 1.344, "LAK": 1.258}], "agreement": {"margin": 0.03, "all methods": {"on_each_member's_sign": {"agree": 2, "disagree": 0}, "on_each_pair's_order": {"agree": 0, "disagree": 0, "too_close_to_tell": 1}}, "r²SCAN against HSE06": {"on_each_member's_sign": {"agree": 2, "disagree": 0}, "on_each_pair's_order": {"agree": 0, "disagree": 0, "too_close_to_tell": 1}, "mean_difference": -0.0505, "mean_absolute_difference_as_percent_of_the_mean_size": 3.5, "mean_absolute_difference_in_changes_between_members_as_percent_of_their_mean_size": null}, "TASK against HSE06": {"on_each_member's_sign": {"agree": 2, "disagree": 0}, "on_each_pair's_order": {"agree": 0, "disagree": 0, "too_close_to_tell": 1}, "mean_difference": -0.104, "mean_absolute_difference_as_percent_of_the_mean_size": 7.3, "mean_absolute_difference_in_changes_between_members_as_percent_of_their_mean_size": null}, "LAK against HSE06": {"on_each_member's_sign": {"agree": 2, "disagree": 0}, "on_each_pair's_order": {"agree": 0, "disagree": 0, "too_close_to_tell": 1}, "mean_difference": -0.17, "mean_absolute_difference_as_percent_of_the_mean_size": 11.9, "mean_absolute_difference_in_changes_between_members_as_percent_of_their_mean_size": null}}}, {"quantity": "the electrons' optical mass, in free electron masses", "methods_and_checks": ["Plane-wave PAW calculations in VASP 6.6.1 (our patched build) of ordered supercells with the undoped lattice, on r²SCAN's structures (with rVV10 in a layered host), with no spin–orbit coupling. Our own script unfolds their bands onto the host's. The masses missed our check against measured plasma energies: for 10 pairs of host and dopant, HSE06's median error was 32%, and the meta-GGAs' 19 to 34%. In HSE06, Mo in In₂O₃ got no mass, and counts as a miss. P in Ge was within 1%, Sn in In₂O₃ about 10% too light, C in GaAs 45% too heavy, and Nb in SrTiO₃ 65% too light. Two labs' masses for Al in ZnO themselves differ by a factor of 1.8. Between two shapes of cell, for 120 donors and acceptors in r²SCAN, the dopant's effect on the Fermi level differed by a median of 0.006 eV (2% of its depth), and for one in ten by over 0.04 eV (9%). Its effect on the mass differed by under 4% of the mass for nine in ten."], "members": [{"member": "Si", "note": "In HSE06, r²SCAN, TASK and LAK its effect on the Fermi level is uncertain.", "HSE06": 0.244, "r²SCAN": 0.258, "TASK": 0.283, "LAK": 0.281}, {"member": "Sn", "note": "In HSE06, r²SCAN, TASK and LAK its effect on the Fermi level is uncertain.", "HSE06": 0.234, "r²SCAN": 0.237, "TASK": 0.264, "LAK": 0.254}], "agreement": {"margin": 0.02, "all methods": {"on_each_member's_sign": {"agree": 2, "disagree": 0}, "on_each_pair's_order": {"agree": 0, "disagree": 0, "too_close_to_tell": 1}}, "r²SCAN against HSE06": {"on_each_member's_sign": {"agree": 2, "disagree": 0}, "on_each_pair's_order": {"agree": 0, "disagree": 0, "too_close_to_tell": 1}, "mean_difference": 0.0085, "mean_absolute_difference_as_percent_of_the_mean_size": 3.6, "mean_absolute_difference_in_changes_between_members_as_percent_of_their_mean_size": null}, "TASK against HSE06": {"on_each_member's_sign": {"agree": 2, "disagree": 0}, "on_each_pair's_order": {"agree": 0, "disagree": 0, "too_close_to_tell": 1}, "mean_difference": 0.0345, "mean_absolute_difference_as_percent_of_the_mean_size": 14.4, "mean_absolute_difference_in_changes_between_members_as_percent_of_their_mean_size": null}, "LAK against HSE06": {"on_each_member's_sign": {"agree": 2, "disagree": 0}, "on_each_pair's_order": {"agree": 0, "disagree": 0, "too_close_to_tell": 1}, "mean_difference": 0.0285, "mean_absolute_difference_as_percent_of_the_mean_size": 11.9, "mean_absolute_difference_in_changes_between_members_as_percent_of_their_mean_size": null}}}, {"quantity": "the electrons' optical mass over that of the undoped host's rigid bands with as many, less one, in %", "methods_and_checks": ["Plane-wave PAW calculations in VASP 6.6.1 (our patched build) of ordered supercells with the undoped lattice, on r²SCAN's structures (with rVV10 in a layered host), with no spin–orbit coupling. Our own script unfolds their bands onto the host's. Between two shapes of cell, for 120 donors and acceptors in r²SCAN, the dopant's effect on the Fermi level differed by a median of 0.006 eV (2% of its depth), and for one in ten by over 0.04 eV (9%). Its effect on the mass differed by under 4% of the mass for nine in ten."], "members": [{"member": "Si", "note": "In HSE06, r²SCAN, TASK and LAK its effect on the Fermi level is uncertain.", "HSE06": 5.0, "r²SCAN": 9.0, "TASK": 8.0, "LAK": 11.0}, {"member": "Sn", "note": "In HSE06, r²SCAN, TASK and LAK its effect on the Fermi level is uncertain.", "HSE06": 1.0, "r²SCAN": 0.0, "TASK": 0.0, "LAK": 1.0}], "agreement": {"margin": 8.0, "all methods": {"on_each_member's_sign": {"agree": 0, "disagree": 0, "too_close_to_tell": 2}, "on_each_pair's_order": {"agree": 0, "disagree": 0, "too_close_to_tell": 1}}, "r²SCAN against HSE06": {"on_each_member's_sign": {"agree": 0, "disagree": 0, "too_close_to_tell": 2}, "on_each_pair's_order": {"agree": 0, "disagree": 0, "too_close_to_tell": 1}, "mean_difference": 1.5, "mean_absolute_difference_as_percent_of_the_mean_size": null, "mean_absolute_difference_in_changes_between_members_as_percent_of_their_mean_size": null}, "TASK against HSE06": {"on_each_member's_sign": {"agree": 0, "disagree": 0, "too_close_to_tell": 2}, "on_each_pair's_order": {"agree": 0, "disagree": 0, "too_close_to_tell": 1}, "mean_difference": 1.0, "mean_absolute_difference_as_percent_of_the_mean_size": null, "mean_absolute_difference_in_changes_between_members_as_percent_of_their_mean_size": null}, "LAK against HSE06": {"on_each_member's_sign": {"agree": 0, "disagree": 0, "too_close_to_tell": 2}, "on_each_pair's_order": {"agree": 0, "disagree": 0, "too_close_to_tell": 1}, "mean_difference": 3.0, "mean_absolute_difference_as_percent_of_the_mean_size": null, "mean_absolute_difference_in_changes_between_members_as_percent_of_their_mean_size": null}}}, {"quantity": "the rise of the vertical absorption edge with electrons, at the undoped lattice, in eV", "methods_and_checks": ["Plane-wave PAW calculations in VASP 6.6.1 (our patched build) of ordered supercells with the undoped lattice, on r²SCAN's structures (with rVV10 in a layered host), with no spin–orbit coupling. Our own script unfolds their bands onto the host's. None of these functionals has the carriers' dynamical screening, which narrows a real doped crystal's gap, and only the hybrid has part of their exchange. The rise of the absorption edge, or of the Fermi level over the valence edge, missed our check: for 10 donors in oxides and GaN, HSE06's was always above the measured one, by a median of 0.24 eV, or 82%, and the meta-GGAs' by 0.23 to 0.29 eV. It had the right order in 39 of the 41 pairs of one lab's samples that differ by over 0.05 eV."], "members": [{"member": "Si", "note": "In HSE06, r²SCAN, TASK and LAK its effect on the Fermi level is uncertain.", "HSE06": 1.366, "r²SCAN": 1.357, "TASK": 1.275, "LAK": 1.211}, {"member": "Sn", "note": "In HSE06, r²SCAN, TASK and LAK its effect on the Fermi level is uncertain.", "HSE06": 1.404, "r²SCAN": 1.387, "TASK": 1.33, "LAK": 1.256}], "agreement": {"margin": 0.03, "all methods": {"on_each_member's_sign": {"agree": 2, "disagree": 0}, "on_each_pair's_order": {"agree": 0, "disagree": 0, "too_close_to_tell": 1}}, "r²SCAN against HSE06": {"on_each_member's_sign": {"agree": 2, "disagree": 0}, "on_each_pair's_order": {"agree": 0, "disagree": 0, "too_close_to_tell": 1}, "mean_difference": -0.013, "mean_absolute_difference_as_percent_of_the_mean_size": 0.9, "mean_absolute_difference_in_changes_between_members_as_percent_of_their_mean_size": 21.1}, "TASK against HSE06": {"on_each_member's_sign": {"agree": 2, "disagree": 0}, "on_each_pair's_order": {"agree": 1, "disagree": 0}, "mean_difference": -0.0825, "mean_absolute_difference_as_percent_of_the_mean_size": 6.0, "mean_absolute_difference_in_changes_between_members_as_percent_of_their_mean_size": 44.7}, "LAK against HSE06": {"on_each_member's_sign": {"agree": 2, "disagree": 0}, "on_each_pair's_order": {"agree": 1, "disagree": 0}, "mean_difference": -0.151, "mean_absolute_difference_as_percent_of_the_mean_size": 10.9, "mean_absolute_difference_in_changes_between_members_as_percent_of_their_mean_size": 18.4}}}, {"quantity": "the scattering potential for electrons, in eV Å³", "methods_and_checks": ["Plane-wave PAW calculations in VASP 6.6.1 (our patched build) of ordered supercells with the undoped lattice, on r²SCAN's structures (with rVV10 in a layered host), with no spin–orbit coupling. Our own script unfolds their bands onto the host's. The array folds host states near the conduction edge onto each other, and the dopant's self-consistent potential mixes them. The scattering potential is the root-mean-square matrix element between those that first become nearly level, about 1.21 eV from the edge and 0.60 Å⁻¹ apart, times the cell's volume. Where a second band is nearly level at the same wavevector, the mean includes the element with it too, which may be zero by symmetry. In the Born approximation the rate of scattering between them goes as its square. It isn't a mobility, and says nothing of scattering between other states. It's left out where the dopant mixes them strongly with further levels. It hasn't been checked against measurements."], "members": [{"member": "Si", "note": "In HSE06, r²SCAN, TASK and LAK its effect on the Fermi level is uncertain.", "HSE06": 260.0, "r²SCAN": 230.0, "TASK": 250.0}, {"member": "Sn", "note": "In HSE06, r²SCAN, TASK and LAK its effect on the Fermi level is uncertain.", "HSE06": 190.0, "r²SCAN": 160.0, "TASK": 220.0, "LAK": 180.0}], "agreement": {"margin": 10.0, "all methods": {"on_each_member's_sign": {"agree": 2, "disagree": 0}, "on_each_pair's_order": {"agree": 1, "disagree": 0}}, "r²SCAN against HSE06": {"on_each_member's_sign": {"agree": 2, "disagree": 0}, "on_each_pair's_order": {"agree": 1, "disagree": 0}, "mean_difference": -30.0, "mean_absolute_difference_as_percent_of_the_mean_size": 13.3, "mean_absolute_difference_in_changes_between_members_as_percent_of_their_mean_size": 0.0}, "TASK against HSE06": {"on_each_member's_sign": {"agree": 2, "disagree": 0}, "on_each_pair's_order": {"agree": 1, "disagree": 0}, "mean_difference": 10.0, "mean_absolute_difference_as_percent_of_the_mean_size": 8.9, "mean_absolute_difference_in_changes_between_members_as_percent_of_their_mean_size": 57.1}}}]}